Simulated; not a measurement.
{"formula": "Sc2Mo3Si4", "space_group": "Pnma", "property": "relaxed structure and formation energy", "method": {"name": "r²SCAN", "program": "dft", "known_error": "On alloys and other crystals with few anions or none in our tests, it missed measured formation enthalpies by 0.05 eV per atom and volumes by 1.5% on average. Its competing phases and elements may have used one too. Put on one zero, their energies agreed within 0.13 meV per atom in nine of ten, but about one magnetic run in fifty ended in another state."}, "notes": ["A learned potential took the relaxation's first steps, and DFT finished it. No distortion of lower symmetry was looked for, except any that an order of spins or orbitals brings, so the crystal may be unstable against one.", "The hull is built from a list of measured and predicted phases of these elements, in the same method. Most of those were relaxed by a learned potential and then loosely by DFT, which in a few left the potential's cell as it was.", "In our tests the cohesive energies of 22 transition metals missed by 0.4 eV per atom on average, and a compound carries its elements' errors in proportion.", "A label such as Mo1 counts that element's sites, in the structure's order."], "caution": "Some of these results are doubtful; see the notes after them.", "structure": {"cell": {"a": 6.539, "b": 12.628, "c": 6.774}, "sites": [["Sc", "8d", 0.0032, 0.0929, 0.1697], ["Mo", "4c", 0.1651, 0.25, 0.4943], ["Mo", "8d", 0.1708, 0.6236, 0.3334], ["Si", "4c", 0.0329, 0.25, 0.8749], ["Si", "4c", 0.299, 0.25, 0.1383], ["Si", "8d", 0.1642, 0.0449, 0.5372]], "relaxed_in": "r²SCAN", "before_relaxation": {"source": "a calculated one from the Materials Project", "space_group": "Pnma", "cell": {"a": 6.543, "b": 12.63, "c": 6.779}, "sites": [["Sc", "8d", 0.0032, 0.0928, 0.1696], ["Mo", "4c", 0.1651, 0.25, 0.4941], ["Mo", "8d", 0.1711, 0.6235, 0.3337], ["Si", "4c", 0.0326, 0.25, 0.8745], ["Si", "4c", 0.299, 0.25, 0.138], ["Si", "8d", 0.1639, 0.045, 0.5374]]}}, "values": {"formation_energy_eV_per_atom": -0.745, "energy_above_hull_meV_per_atom": 0, "cohesive_energy_eV_per_atom": 5.59, "band_gap_eV": 0.0, "states_at_fermi_level_per_eV_per_atom": 0.26, "unenhanced_sommerfeld_coefficient_mJ_per_K2_per_mol_of_atoms": 0.61, "density_g_per_cm3": 5.82, "volume_Å3_per_atom": 15.54, "magnetic_order": "none", "dimensions_of_bonding": 3, "is_polar": false, "nearest_neighbours_Å": {"Si–Si": 2.48, "Mo–Si": 2.49, "Sc–Si": 2.69}, "neighbours": {"Sc": "7 Si at 2.69 to 2.93 Å, 7 Mo at 3.14 to 3.61 Å and 3 Sc (1 at 3.29 and 2 at 3.45 Å)", "Mo1": "6 Si at 2.56 to 2.72 Å, 4 Mo (2 at 2.96 and 2 at 3.00 Å) and 4 Sc (2 at 3.14 and 2 at 3.17 Å)", "Mo2": "6 Si at 2.49 to 2.62 Å, 5 Mo at 2.96 to 3.46 Å and 5 Sc at 3.14 to 3.61 Å", "Si1": "1 Si at 2.49 Å, 6 Mo at 2.51 to 2.72 Å and 2 Sc at 2.82 Å", "Si2": "1 Si at 2.49 Å, 4 Mo (1 at 2.56, 1 at 2.57 and 2 at 2.62 Å) and 4 Sc (2 at 2.72 and 2 at 2.78 Å)", "Si3": "1 Si at 2.48 Å, 4 Mo at 2.49 to 2.61 Å and 4 Sc at 2.69 to 2.93 Å"}, "lowest_mixture_of_other_formulas": [{"formula": "Sc2Mo4Si5", "space_group": "Ibam", "share_of_atoms": 0.815, "formation_energy_eV_per_atom": -0.654, "structure_is_by_analogy": true}, {"formula": "ScMoSi", "space_group": "Pnma", "share_of_atoms": 0.111, "formation_energy_eV_per_atom": -0.662, "structure_is_from": "OQMD"}, {"formula": "ScSi", "space_group": "Cmcm", "share_of_atoms": 0.074, "formation_energy_eV_per_atom": -0.87, "structure_is_from": "the Materials Project"}], "energy_above_that_mixture_meV_per_atom": -74}, "notes_on_the_results": {"notes": ["The states at the Fermi level are averaged over about 0.1 eV. Its bands overlap so little that this average may be what gives it most of them, so they and the Sommerfeld coefficient are only rough.", "The formation energy is relative to hcp Sc (ferromagnetic in r²SCAN, unlike the real metal; the moments lower it by about 40 meV per atom), bcc Mo and diamond Si.", "Learned potentials relaxed some other structures of this formula and put them higher, and DFT didn't calculate them, so one may still be lower. The nearest is in space group P2_1/c, and is estimated to lie about 20 meV per atom higher.", "The relaxed crystal is itself among the listed phases, one from the Materials Project, and the Materials Project or the COD lists a sample in its space group.", "No lower state came from starting with parallel spins.", "It has no gap, as the valence and conduction bands overlap, by at least 0.09 eV."]}, "run_times": {"relaxation_and_ground_state": ["The learned potential PET-MAD, first guess at the structure, which DFT may not use (36 atoms): 11 s on 4 vCPUs (AMD EPYC).", "r²SCAN single point (36 atoms, 18 k-points, spin-polarised): 43 s on 4 vCPUs (AMD EPYC).", "r²SCAN single point, 4 runs (36 atoms): from 14 s (64 k-points, light settings) to 26 s (180 k-points) on 16 vCPUs (AMD EPYC), summing to 89 s.", "r²SCAN relaxation (36 atoms, 64 k-points, 6 steps): 46 s on 16 vCPUs (AMD EPYC).", "r²SCAN single point with band energies, 3 runs (36 atoms, 90 k-points): from 18 s (bands at 7 k-points) to 48 s (bands at 107 k-points) on 16 vCPUs (AMD EPYC), summing to 93 s.", "Together these used 64 vCPU-minutes."]}}